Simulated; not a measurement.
{"formula": "ScB4", "space_group": "P4/mbm", "property": "electron–phonon coupling and superconductivity", "method": {"name": "Harmonic phonons and their coupling to the electrons by linear response in r²SCAN, without spin–orbit coupling, and then the isotropic Eliashberg equations, with an assumed μ* of 0.13, the conventional value (arXiv:cond-mat/9604124), which we take at the phonons' root mean square energy", "program": "dft", "known_error": "In our tests on 39 superconductors it gave 0.3 to 5.5 times the measured transition temperature, and typically 1.3 times, on 20 its λ was typically 1.5 times the value inferred from experiment, and a few metals that hardly superconduct, or don't, got transitions of up to 12 K."}, "notes": ["The mesh of phonons stands for a supercell 13 Å wide. The electrons' smearing of 0.4 eV, with which the phonons were calculated, can hide a weak charge-density wave. For the sums over the Fermi surface, the phonons and their coupling were interpolated onto a much denser mesh.", "A transition temperature of zero means that none was found down to 0.1 K.", "Our own script gets the gap at 0 K, which is Δ and not 2Δ, from the isotropic transition by Mitrović's fit, the coherence length from that gap, and the penetration depth from λ and the plasma energy, as means over directions for a crystal without defects."], "caution": "Some of these results are doubtful; see the notes after them.", "structure": {"cell": {"a": 6.933, "c": 3.905}, "sites": [["Sc", "4g", 0.1791, 0.6791, 0], ["B", "4e", 0, 0, 0.2021], ["B", "4h", 0.4142, 0.9142, 0.5], ["B", "8j", 0.0378, 0.1783, 0.5]], "relaxed_in": "r²SCAN", "starting_structure": "a calculated one from the Alexandria database"}, "values": {"electron_phonon_coupling_lambda": 0.35, "lambda_by_the_element_that_moves": {"Sc": 0.22, "B": 0.13}, "three_lowest_branches_share_of_lambda_percent": 24, "most_strongly_coupled_share_of_the_zone_that_gives_half_of_lambda_percent": 38, "superconducting_temperature_K": 0.14, "superconducting_temperature_at_other_mu_star_K": {"0.10": 0.45, "0.16": 0}, "superconducting_temperature_anisotropic_K": 0.13, "superconducting_temperature_by_mcmillans_formula_K": 0.16, "superconducting_temperature_by_allen_and_dynes_formula_K": 0.16, "superconducting_gap_meV": 0.022, "london_penetration_depth_nm": 69, "coherence_length_nm": 4100, "sommerfeld_coefficient_with_phonon_enhancement_mJ_per_K2_per_mol_of_formula_units": 1.8, "states_of_both_spins_at_fermi_level_per_eV_per_atom": 0.12, "plasma_energy_eV": 3.3, "root_mean_square_fermi_speed_1e6_m_per_s": 0.58, "coupling_weighted_logarithmic_mean_phonon_energy_meV": 27, "coupling_weighted_root_mean_square_phonon_energy_meV": 44, "lambda_times_mean_square_phonon_energy_meV2": 690, "phonon_energy_below_which_half_of_lambda_lies_meV": 20, "highest_phonon_energy_meV": 170}, "ground_state": {"method": "r²SCAN", "program": "dft", "energy_above_hull_meV_per_atom": 24, "magnetic_order": "none"}, "notes_on_the_results": {"notes": ["The anisotropic transition temperature is from equations that let the gap vary over the Fermi surface, and follow the density of states away from the Fermi level. At a quarter of that temperature, the middle 90% of the states at the Fermi level have gaps of 0.018 to 0.023 meV, a spread of 26% of their mean. With a transition under 1 K, that spread is unsure, and isn't among the values.", "With an eighth of the points on the mesh for the Fermi surface, λ comes out within 1%, and the transition within 0.1 K. The full mesh's density of states is within 3% of the converged one. The phonons' own mesh wasn't refined. At q = (0.5, 0, 0) and q = (0.5, 0, 0.5) in the reciprocal axes of the cell that is given, where a distortion would double the primitive cell, the phonons are merely interpolated, so an instability there could be missed."]}, "run_times": {"this_property": ["r²SCAN single point, 2 runs (20 atoms): 7 s (48 k-points) and 26 s (450 k-points) on 4 vCPUs (Intel Xeon Platinum 8488C).", "r²SCAN relaxation (20 atoms, 192 k-points, 2 steps): 16 s on 4 vCPUs (Intel Xeon Platinum 8488C).", "r²SCAN DFPT electron–phonon coupling with its ground state, Boltzmann resistivity and Eliashberg equations (20 atoms, 216 k-points, 8-point q-mesh, 4,096-point fine k- and q-mesh): 50 min on 60 vCPUs (Intel Xeon).", "Together these used 50 vCPU-hours."]}}